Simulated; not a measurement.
{"subject": "Diffusion of one N adatom on bare InAs(110)", "series": ["Adatoms on bare InAs(110), in which the adatom changes", "N adatoms on bare faces of compounds and semiconductors, in which the substrate changes"], "substrate": "The cell has In₃₀As₃₀ and one adatom, in 12.90 × 12.16 Å at 90°, and is 24.6 Å high. The slab was cut from the bulk crystal, with 5 atomic layers and a bare, relaxed back. The lowest 2 are held. Its lattice constants are r²SCAN+rVV10's. The clean slab was relaxed in each semilocal method, also from one random shake, which found nothing lower by over 0.02 eV.", "method": {"r²SCAN+rVV10": "Plane-wave PAW in the DFT code, with a cutoff of 510 eV (the middle of a smooth one), 2 × 2 k-points shifted off Γ, Gaussian smearing of 0.01 eV extrapolated to zero, and a dipole correction. Spin is collinear, with a free moment. Each site and saddle is converged to 0.03 eV/Å on DFT's own forces, and each saddle's DFT curvature along its path is negative or nearly zero, unless a doubt says otherwise. Forces had an SCF tolerance of 1e-6 eV an atom, which is looser than the default. Each energy had the default, and the program's search for lower electronic states.", "rev-vdW-DF2": "Converged in the same way in the same cell, with a cutoff of 510 eV. Its points began at r²SCAN+rVV10's, and it had no search of its own for other sites or paths.", "PBEsol": "Converged in the same way in the same cell, with a cutoff of 510 eV. Its points began at r²SCAN+rVV10's, and it had no search of its own for other sites or paths.", "HSE06+D3(BJ)": "Single points on r²SCAN+rVV10's structures, at 510 eV, with the search for lower electronic states. D3 has its published weights, under which its coefficients can jump along a path, so the barriers are HSE06's without it. Only each route's highest saddle was repeated.", "search": "The learned potential PET-MAD-S v1.6.0 and then PET-OMat-S v1.0.0, corrected to this case's 141 r²SCAN+rVV10 points, proposed the structures. From 16 unlike places it found 10 sites and traced 24 paths between sites. Exchange with the surface's atoms isn't covered. Every energy here is DFT's, but which sites a saddle joins, and the stability of each point in other directions, rest on that corrected potential. Its last rounds also let routes stop at minima beneath the surface that lie above the lowest site, and those then count among its sites.", "left_out": "The energies have no zero-point or thermal part, and no spin–orbit coupling. The cell is neutral, and the surface has no defects but those named."}, "known_errors": ["Against 87 measured barriers on flat faces, mostly of metals, r²SCAN+rVV10's median error is 26% (0.08 eV), more often too high than too low, which misses our mark of 20%. Between cases that share an adatom or a substrate and differ by over 0.1 eV, it has the right order in 169 of 186 pairs, with a mean error of 47% of the mean difference. The measurements have errors too, and those of different laboratories sometimes differ severalfold. Only 9 of them aren't on metals (Ge(001), Si(001), TiO2(110), graphene), and there the median error is 31% (0.09 eV), or 26% in PBEsol.", "Against 26 measured adsorption energies of metal atoms, nearly all on metals, r²SCAN+rVV10's median error is 26% (0.53 eV; always guessing the measured median gives 15%), and it binds too strongly in 21. That misses our mark of 10%.", "A harder search from other starts, begun on another potential, was made for 19 random cases of this sort (4 slower ones, on the less symmetric faces above all, had not ended, and may do worse). It changed 1 of 18 barriers by over 0.03 eV (+0.12 eV), and 3 more had a value in only one of the searches. Rearranged structures are only met by chance, and it met one over 0.1 eV below the usual search's lowest in 4 of those cases. In one its lowest site was 0.1 eV (3%) lower.", "Thicker or wider slabs of this sort weren't tried with an adatom."], "meanings": "An adsorption energy is from the clean slab and the free atom, and is negative where the atom binds. A barrier for hopping is the highest saddle on the lowest route that was found from the adatom's lowest site to a copy of it, less that site's energy. A structure counts as rearranged, and not as a site, if an atom of the slab has left its place, or if the adatom lies over 2 Å below where it would touch the slab from above (by covalent radii).", "doubts": ["Some of these results are doubtful; see the notes after them."], "energies_eV": {"barrier for hopping, in the easiest direction": {"r²SCAN+rVV10": 1.071, "rev-vdW-DF2": 0.852, "PBEsol": 0.802, "HSE06": 1.158}, "adsorption energy": {"r²SCAN+rVV10": -2.353, "rev-vdW-DF2": -2.779, "PBEsol": -3.063, "HSE06+D3(BJ)": -2.281}, "adsorption energy in the rearranged structure": {"r²SCAN+rVV10": -2.784}}, "not_found": ["The barrier for hopping in any other direction isn't given in r²SCAN+rVV10, rev-vdW-DF2, PBEsol and HSE06, as r²SCAN+rVV10's lowest route runs beneath the surface, and none on the surface was kept to compare it with. That route's top lies 1.21, 1.08, 0.95 and 1.42 eV above the site."], "agreement_between_methods": ["The barrier for hopping spans 0.356 eV among these 4 methods, or 37% of their mean size.", "The adsorption energy spans 0.782 eV among these 4 methods, or 30% of their mean size.", "They agree on the sign of each energy that more than one of them gives."], "routes_in_r²SCAN+rVV10": {"barrier for hopping, in the easiest direction": "The route runs along the [1-10] chains. On the corrected potential the route has 5 moves, of 0.7, 0.2, 0.7, 2.5 and 2.5 Å, and advances by (4.3, 0.0) Å. A move of under 0.3 Å is the surface's own rearrangement, such as a dimer's flip."}, "sites_and_saddles_in_r²SCAN+rVV10": {"lowest site": {"nearest_neighbours_A": "1 As at 1.78, 1 In at 2.07", "height_over_the_clean_slab's_outermost_atom_A": 0.54, "most_displaced_atom_of_the_slab": "In, by 0.45 Å", "adatom's_Bader_charge_e": -1.12, "adatom's_Hirshfeld_moment_muB": 0.59, "cell's_moment_muB": 1.0, "highest_filled_and_lowest_empty_level_at_the_sampled_k_points_from_the_vacuum_eV": {"r²SCAN+rVV10": [-5.22, -4.11], "HSE06+D3(BJ)": [-5.42, -3.83]}, "atoms_around_the_adatom_A": "N 0.00 0.00 0.00; As 1.01 1.43 -0.33; In -1.75 -0.10 -1.10; In 3.15 0.19 -1.24; As -1.49 -1.79 -3.04; In 0.70 2.68 -2.75; As -3.61 1.57 -0.53"}, "saddle of the hop in the easiest direction": {"energy_over_the_lowest_site_eV": 1.071, "nearest_neighbours_A": "1 As at 1.87, 1 In at 2.03", "height_over_the_clean_slab's_outermost_atom_A": -0.84, "most_displaced_atom_of_the_slab": "In, by 1.12 Å, with its neighbours 1 N at 2.03, 1 As at 2.51, 1 As at 2.80 Å", "adatom's_Bader_charge_e": -1.19, "adatom's_Hirshfeld_moment_muB": 0.13, "cell's_moment_muB": 1.0, "highest_filled_and_lowest_empty_level_at_the_sampled_k_points_from_the_vacuum_eV": {"r²SCAN+rVV10": [-4.14, -3.7], "HSE06+D3(BJ)": [-4.13, -3.48]}, "adatom's_rough_share_of_the_motion_along_the_path": 0.36, "atoms_around_the_adatom_A": "N 0.00 0.00 0.00; As -0.40 -0.97 -1.55; In -1.42 1.20 0.83; As 1.29 1.84 0.57; In 1.60 -2.65 -1.53; In 3.62 0.86 0.06; In -0.57 0.54 -3.71; In -2.61 -2.48 -1.42; In 1.47 3.48 -1.50"}, "saddle of the hop in another direction, whose barrier isn't given": {"energy_over_the_lowest_site_eV": 1.212, "place": "beneath the surface", "nearest_neighbours_A": "1 In at 2.09, 1 As at 2.13, 1 As at 2.15, 1 In at 2.28", "height_over_the_clean_slab's_outermost_atom_A": -3.1, "most_displaced_atom_of_the_slab": "In, by 0.52 Å", "adatom's_Bader_charge_e": -1.21, "adatom's_Hirshfeld_moment_muB": 0.15, "cell's_moment_muB": 1.0, "highest_filled_and_lowest_empty_level_at_the_sampled_k_points_from_the_vacuum_eV": {"r²SCAN+rVV10": [-4.74, -4.24], "HSE06+D3(BJ)": [-4.78, -4.01]}, "adatom's_rough_share_of_the_motion_along_the_path": 0.73, "atoms_around_the_adatom_A": "N 0.00 0.00 0.00; In -1.32 -0.32 -1.59; As 1.31 1.12 -1.25; As -0.50 -1.94 0.79; In -0.55 0.29 2.19; In 1.57 2.74 0.85; In 3.46 -0.38 -1.43; As -3.25 1.35 -1.44; As 1.55 1.47 3.18; In 1.56 -3.52 0.81; In -2.86 2.74 0.83; As -0.82 -1.89 -3.60; As 3.63 -1.89 0.73"}, "other site 1, beneath the surface": {"energy_over_the_lowest_site_eV": 0.056, "place": "beneath the surface", "nearest_neighbours_A": "1 As at 1.82, 1 In at 2.14, 1 In at 2.35", "height_over_the_clean_slab's_outermost_atom_A": -2.91, "most_displaced_atom_of_the_slab": "In, by 0.75 Å", "adatom's_Bader_charge_e": -1.24, "adatom's_Hirshfeld_moment_muB": 0.52, "cell's_moment_muB": 1.0, "highest_filled_and_lowest_empty_level_at_the_sampled_k_points_from_the_vacuum_eV": {"r²SCAN+rVV10": [-5.46, -4.72]}, "atoms_around_the_adatom_A": "N 0.00 0.00 0.00; As 0.42 -0.52 -1.69; In 0.78 1.59 1.20; In -1.10 -1.10 1.76; In -1.78 -1.97 -1.65; As -1.46 2.92 0.62; As 0.81 -0.08 3.27; As -1.50 -3.37 0.52; In 2.81 -1.85 -1.62; In -3.57 1.31 0.60; In 2.92 -1.24 2.29; As -3.73 -0.19 -1.63; In 0.60 1.19 -3.89; As 2.93 2.86 0.53"}, "other site 2, beneath the surface": {"energy_over_the_lowest_site_eV": 0.061, "place": "beneath the surface", "nearest_neighbours_A": "1 As at 1.81, 1 In at 2.13, 1 In at 2.33", "height_over_the_clean_slab's_outermost_atom_A": -3.54, "most_displaced_atom_of_the_slab": "In, by 0.73 Å", "adatom's_Bader_charge_e": -1.25, "adatom's_Hirshfeld_moment_muB": 0.52, "cell's_moment_muB": 1.0, "highest_filled_and_lowest_empty_level_at_the_sampled_k_points_from_the_vacuum_eV": {"r²SCAN+rVV10": [-5.43, -4.69]}, "atoms_around_the_adatom_A": "N 0.00 0.00 0.00; As -1.45 0.80 -0.71; In 1.36 -1.33 -0.95; In 0.54 -0.42 2.23; In -1.56 2.29 1.53; As 0.99 -2.79 1.19; As 3.22 0.52 -1.03; In -3.41 -1.10 -0.98; In 2.95 2.00 1.19; As 0.77 3.52 1.14; As -1.40 0.69 3.60; In -1.23 1.94 -3.25; As 0.92 -2.60 -3.16"}, "other site 3": {"energy_over_the_lowest_site_eV": 0.189, "nearest_neighbours_A": "1 As at 1.87, 1 In at 2.13, 1 In at 2.20", "height_over_the_clean_slab's_outermost_atom_A": 0.15, "most_displaced_atom_of_the_slab": "As, by 0.76 Å", "adatom's_Bader_charge_e": -1.32, "adatom's_Hirshfeld_moment_muB": 0.29, "cell's_moment_muB": 1.0, "highest_filled_and_lowest_empty_level_at_the_sampled_k_points_from_the_vacuum_eV": {"r²SCAN+rVV10": [-5.0, -4.16]}, "atoms_around_the_adatom_A": "N 0.00 0.00 0.00; As 0.39 1.82 -0.12; In -1.97 -0.30 -0.74; In 2.06 -0.32 -0.69; In -0.18 2.66 -2.55; As 2.06 -2.07 -2.61; As -2.19 -2.09 -2.62"}, "rearranged structure": {"energy_over_the_lowest_site_eV": -0.431, "place": "beneath the surface", "nearest_neighbours_A": "1 As at 1.82, 1 In at 2.10, 1 In at 2.17", "height_over_the_clean_slab's_outermost_atom_A": -0.87, "most_displaced_atom_of_the_slab": "As, by 1.10 Å, with its neighbours 1 N at 1.82, 1 In at 2.64, 1 In at 2.76 Å", "adatom's_Bader_charge_e": -1.4, "adatom's_Hirshfeld_moment_muB": 0.28, "cell's_moment_muB": 1.0, "highest_filled_and_lowest_empty_level_at_the_sampled_k_points_from_the_vacuum_eV": {"r²SCAN+rVV10": [-4.91, -3.98]}, "atoms_around_the_adatom_A": "N 0.00 0.00 0.00; As -0.56 -0.81 1.53; In -0.52 1.34 -1.54; In 1.77 -1.24 0.12; In -2.89 -1.47 0.48; As 1.61 2.90 -1.55; As -0.54 -0.13 -3.73; As 3.80 0.13 0.92; As 1.60 -3.20 -1.57; As -2.69 2.85 -1.50"}}, "clean_surface": {"band_edges_on_a_Γ_centred_2x2_mesh_from_the_vacuum_eV": {"r²SCAN+rVV10": [-5.1, -4.14], "HSE06+D3(BJ)": [-5.23, -3.97]}, "the_same_at_the_k_points_of_the_adatom's_runs,_which_can_miss_the_edges": {"r²SCAN+rVV10": [-5.4, -3.71], "HSE06+D3(BJ)": [-5.54, -3.54]}}, "free_atom": {"moment_muB": {"r²SCAN+rVV10": 3.0, "rev-vdW-DF2": 3.0, "PBEsol": 3.0, "HSE06+D3(BJ)": 3.0}}, "notes_on_the_results": {"doubts": ["The search met a structure in which the atom has gone beneath the surface, or displaced or reacted with its atoms, and which is 0.43 eV lower in r²SCAN+rVV10. So any barriers are those of a metastable adatom, and the barrier to that structure, which wasn't calculated, may be lower.", "In r²SCAN+rVV10 a path between sites that is lower than the hop leads down into a rearranged structure, on the corrected potential. It wasn't counted as a hop, so the atom may well sink or react before it hops, and no rates are given.", "The saddle of the hop in another direction lies beneath the surface."]}, "run_times": ["r²SCAN+rVV10 relaxation of a clean slab (60 atoms): 108 s on 16 vCPUs (AMD EPYC).", "search for sites and paths on the learned potential PET-MAD-S v1.6.0 (61 atoms): 1,063 s on 8 vCPUs (Intel Xeon).", "r²SCAN+rVV10 single points that steer the search in the DFT code, 33 runs (61 atoms): 123 to 781 s each on 16 vCPUs (AMD EPYC, AMD EPYC 9755, Intel Xeon).", "search for sites and paths on the learned potential PET-OMat-S v1.0.0, corrected to the DFT points so far, 4 runs (61 atoms): 397 to 798 s each on 16 vCPUs (AMD EPYC, Intel Xeon).", "search for sites and paths on the learned potential PET-OMat-S v1.0.0, corrected to the DFT points so far, 5 runs (61 atoms): 225 to 1,022 s each on 8 vCPUs (AMD EPYC, Intel Xeon).", "r²SCAN+rVV10 points that settle a minimum, and its search for lower states, in the DFT code, 7 runs (61 atoms): 337 to 1,551 s each on 16 vCPUs (AMD EPYC, Intel Xeon).", "r²SCAN+rVV10 points that settle a saddle, and its search for lower states, in the DFT code, 9 runs (61 atoms): 422 to 2,018 s each on 16 vCPUs (AMD EPYC, Intel Xeon).", "r²SCAN+rVV10 single point of a clean slab, with the search for lower states, in the DFT code (60 atoms): 111 s on 16 vCPUs (AMD EPYC).", "r²SCAN+rVV10 states of a free atom in the DFT code (1 atoms): 41 s on 8 vCPUs (AMD EPYC).", "r²SCAN+rVV10 single point of a clean slab, for its band edges, in the DFT code (60 atoms): 16 s on one H200.", "r²SCAN+rVV10 single points for the adatom's vibrations in the DFT code, 2 runs (61 atoms): 463 to 528 s each on 16 vCPUs (AMD EPYC, Intel Xeon).", "rev-vdW-DF2 relaxation of a clean slab, 2 runs (60 atoms): 60 to 90 s each on 16 vCPUs (AMD EPYC).", "rev-vdW-DF2 single point of a clean slab, with the search for lower states, in the DFT code (60 atoms): 159 s on 16 vCPUs (Intel Xeon Platinum 8488C).", "rev-vdW-DF2 states of a free atom in the DFT code (1 atoms): 34 s on 8 vCPUs (AMD EPYC).", "rev-vdW-DF2 points that settle a minimum, and its search for lower states, in the DFT code, 3 runs (61 atoms): 471 to 1,159 s each on 16 vCPUs (Intel Xeon).", "rev-vdW-DF2 points that settle a saddle, and its search for lower states, in the DFT code, 3 runs (61 atoms): 435 to 1,702 s each on 16 vCPUs (AMD EPYC, Intel Xeon).", "PBEsol relaxation of a clean slab, 2 runs (60 atoms): 11 to 75 s each on 16 vCPUs (AMD EPYC).", "PBEsol single point of a clean slab, with the search for lower states, in the DFT code (60 atoms): 115 s on 16 vCPUs (AMD EPYC 9755).", "PBEsol states of a free atom in the DFT code (1 atoms): 15 s on 8 vCPUs (AMD EPYC).", "PBEsol points that settle a minimum, and its search for lower states, in the DFT code, 3 runs (61 atoms): 266 to 590 s each on 16 vCPUs (AMD EPYC, Intel Xeon).", "PBEsol points that settle a saddle, and its search for lower states, in the DFT code, 3 runs (61 atoms): 607 to 1,374 s each on 16 vCPUs (AMD EPYC, Intel Xeon).", "HSE06+D3(BJ) single point of a clean slab, with the search for lower states, in the DFT code (60 atoms): 47 s on one H100.", "HSE06+D3(BJ) states of a free atom in the DFT code (1 atoms): 25 s on 8 vCPUs (AMD EPYC).", "HSE06+D3(BJ) single point of a clean slab, for its band edges, in the DFT code (60 atoms): 11 s on one H200.", "HSE06+D3(BJ) single points, with the search for lower states, in the DFT code (61 atoms): 160 s on one H100."]}